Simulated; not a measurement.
{"subject": "A step of wet etching: the Si–O bond of Si(OSiH₃)₂F–OSiH₃, attacked in water by HF with H₃O⁺, with 3 further water molecules", "context": "The cluster is a free molecule that stands for one site of SiO₂, with no lattice to hold it. The etchant is met in acidified HF. Clusters and etchants are crossed systematically, so this needn't be a workable etch, and one step's rate isn't a film's etch rate.", "cluster_smiles": "F[Si:1](O[SiH3])(O[SiH3])[O:2][SiH3]", "etchant_smiles": "[FH:3].[OH3+]", "numbered_atoms": "1 is the centre, 2 leaves it, and 3 or an atom like it attacks. Protons on N, O, S and halogens are free to move, so the names are of the starting forms.", "total_charge": 1, "method": {"search": "A learned potential (OrbMol-v2), with a correction for the solvent that we fitted to DFT, searched at random for the complexes, intermediates and saddles, with protons passing directly or by way of the other molecules. It kept only paths on which the named etchant breaks the named bond, though a water may bind the centre too, and which leave the cluster's other bonds whole. So an attack by another of the molecules, on another bond or on a capping group may be faster. Most of that search ran on a quicker network that we taught to copy the potential, which then refined the lowest. All structures are closed shells, so no path by way of radicals, or of the solid's own electrons and holes, was searched.", "structures_and_vibrations": "B3LYP-D4 in PySCF, in a C-PCM continuum of water with SMD's radii (but at least 2 Å for metals), then converged the lowest candidates, followed each saddle downhill to both its ends by relaxations in short steps, and gave the vibrations, by differences of its forces. Its basis is def2-SVP on H to F, and def2-TZVP on heavier atoms without the main groups' f functions, with diffuse functions on N, chalcogens and halogens. Every structure, vibration and energy here is from DFT or beyond. ", "energies": "Final energies are single points by PySCF, in the def2-TZVPD basis with density fitting, in SMD's continuum of water at 25 °C, with SMD18's radii for Br and I and at least 2 Å for each metal. Elements past Kr have def2's scalar-relativistic core potentials, and there is no other relativity, no spin–orbit coupling and no counterpoise correction. The second continuum is C-PCM, with 1.2 times the van der Waals radii (1.32 Å for H, and at least 2.4 Å for metals) and no surface tensions. The values in a vacuum are on the same structures. There most ions with two or more negative charges don't bind their last electrons, which only the basis holds in. CCSD(T) is a composite estimate of its basis limit in a vacuum, with ωB97M-V's solvation energy added: Hartree–Fock in quadruple zeta, MP2's correlation extrapolated from triple and quadruple zeta (both by PySCF), and Psi4's DLPNO-CCSD(T) less its local MP2 in triple zeta, with its normal cut-offs, but for a tight one on pairs and looser ones on triples. The bases are jun-cc-pV(n+d)Z for H, B to F and Al to Cl, cc-pwCVnZ for the d block, and aug-cc-pwCVnZ less its highest diffuse shell for the heavier p block, with core potentials from Cu on. The d block's outer cores and the heavier p block's d shells are correlated, and other cores are frozen. On 14 small reactions of ours, the local approximation was 0.014 eV (0.6% of their mean size) from canonical CCSD(T) on average, and at most 0.04 eV (3%), and bound every complex a little too weakly.", "charges_and_bond_orders": "Charges, Wiberg's bond orders (both in intrinsic atomic orbitals) and frontier levels are ωB97M-V's in SMD. Atoms are numbered by their lines in that point's own structure, and angles are in degrees.", "free_energies": "A free energy adds to each method's energy the zero-point and thermal terms of a rigid rotor and harmonic oscillator, with Grimme's free-rotor entropy for soft modes, at 1 mol/L. Each state is the lowest arrangement that was found for it, with no symmetry number or entropy of conformers, so values are for one bond. Changes of conformer and of hydrogen bonds, the moves of protons away from an intermediate's centre or within the reactants' and products' complexes, and a metal's uptake of water are all taken to be fast.", "barriers_and_rates": "The barrier is the largest rise in free energy along the path, from the separate reactants, their complex, or any intermediate that is reached before that rise's top. B3LYP-D4, with estimated thermal terms, judges which minima off the path are so reached. But where such a minimum seemed deep enough to raise the barrier, and its way in lay within about 30 kJ/mol of that top, ωB97M-V at 25 °C settles it for all methods. Every method's barrier is along the path that is lowest by ωB97M-V, which needn't be its own lowest. Rates are Eyring's, with no tunnelling or recrossing. The continuum is that of pure water at 25 °C at every temperature, which is a rough stand-in for a hot or concentrated bath, and its own entropy is counted in the energy. Bringing molecules together costs a gas's entropy here, so a barrier from the separate reactants probably grows too fast with temperature, by roughly 15 kJ/mol in 100 K, and these rates give no reliable activation energy."}, "known_errors": "These calculations missed their check against measurements, in every method. On 31 measured rates of molecules in water, ωB97M-V's barriers are 13 kJ/mol (17%) off on average, which is over a hundredfold in rate. It orders 49 of 53 clearly different pairs of molecules' rates rightly, but its differences are about as far off as the measured ones are large. Against 19 etch rates of Si, Ge and their compounds, each taken as one site's barrier, it's 27 kJ/mol (30%) off, and orders only 16 of 21 clear pairs rightly, so it doesn't predict selectivities. Its 22 activation energies are 30 kJ/mol (51%) too low on average. No molecule tested an oxidation, fluoride's attack on Si, or any bond of Si or Ge but Si–O, and nothing tested HfO₂, ZrO₂, a low-k film or any III–V compound but AlN. For Si–O bonds, ωB97M-V's barriers are 13 kJ/mol (19%) too high on average for four methylsiloxanes with H₃O⁺ and OH⁻, but 30 (30%) too low against six etch rates of silica. In our own tests, three new searches in place of the one, with an earlier and less thorough way of following them up, moved 102 barriers by 4 kJ/mol (6%) on average, 13 of them by over 10, and by at most 26. Converging and vibrating the structures again in a triple-zeta basis on every atom moved 21 smaller cases' barriers by 1.2 kJ/mol (1.4%) on average, and by at most 4. The forces leave out the grid's response. Adding it, on a finer grid, moved 34 structures' free energies by 0.3 kJ/mol on average (0.4% of a typical barrier), and by at most 3.", "separate_reactants": {"about": "The zero of every level is the cluster alone at 1 mol/L, and the etchant together with its waters at 1 mol/L, each in the continuum. That leaves out the coming together of HF and H₃O⁺ from a dilute bath, whose free energy is +21 kJ/mol by ωB97M-V at 1 mol/L, from three waters round each.", "cluster": {"centre": "Si2", "centre's_charge": 2.02, "centre's_neighbours": [{"atoms": "Si2–O7", "group": "O(Si), which leaves", "length_ang": 1.605, "bond_order": 0.75, "charge": -1.02, "hydrogen_bonds_accepted": 0}, {"atoms": "Si2–F1", "group": "F", "length_ang": 1.605, "bond_order": 0.63, "charge": -0.58, "hydrogen_bonds_accepted": 0, "angle_from_the_leaving_atom": 107}, {"atoms": "Si2–O3", "group": "O(Si)", "length_ang": 1.606, "bond_order": 0.75, "charge": -1.02, "hydrogen_bonds_accepted": 0, "angle_from_the_leaving_atom": 112}, {"atoms": "Si2–O5", "group": "O(Si)", "length_ang": 1.606, "bond_order": 0.75, "charge": -1.02, "hydrogen_bonds_accepted": 0, "angle_from_the_leaving_atom": 112}], "highest_filled_eV": -11.24, "lowest_empty_eV": 0.705}, "etchant_with_its_waters": {"molecules": "HF + H₃O⁺ + 3 H₂O", "highest_filled_eV": -12.274, "imaginary_modes_counted_as_real_per_cm": ["30i"]}}, "mechanism": "associative: the centre takes a new group, and the bond breaks afterwards", "lowest_path_found": [{"point": "the reactants' complex", "molecules": "Si₄H₉O₃F + HF + H₃O⁺ + 3 H₂O", "free_energy_at_25_C_kJ_per_mol": {"ωB97M-V": 31.9, "PBE0-D3(BJ)": 34.4, "r²SCAN-D4": 33.5, "LC-ωPBE-D3(BJ)": 34.2, "CCSD(T)": 36.2, "ωB97M-V in C-PCM": 45.9}, "energy_without_thermal_terms_by_ωB97M-V_kJ_per_mol": -40.2, "centre": "Si2", "centre's_charge": 2.0, "centre's_neighbours": [{"atoms": "Si2–O7", "group": "O(Si), which leaves", "length_ang": 1.599, "bond_order": 0.77, "charge": -1.01, "hydrogen_bonds_accepted": 0}, {"atoms": "Si2–F1", "group": "F", "length_ang": 1.607, "bond_order": 0.63, "charge": -0.58, "hydrogen_bonds_accepted": 0, "angle_from_the_leaving_atom": 106}, {"atoms": "Si2–O3", "group": "O(Si)", "length_ang": 1.6, "bond_order": 0.76, "charge": -1.01, "hydrogen_bonds_accepted": 0, "angle_from_the_leaving_atom": 115}, {"atoms": "Si2–O5", "group": "O(Si)", "length_ang": 1.623, "bond_order": 0.72, "charge": -1.01, "hydrogen_bonds_accepted": 1, "angle_from_the_leaving_atom": 110}]}, {"point": "saddle 1", "what": "Between the two ends of its descents, Si2–F9 forms and H32 moves from F9 to O13.", "unstable_mode_per_cm": "184i", "that_mode_mostly_changes": ["Si2–F9", "F9–H32"], "free_energy_at_25_C_kJ_per_mol": {"ωB97M-V": 63.3, "PBE0-D3(BJ)": 71.8, "r²SCAN-D4": 65.7, "LC-ωPBE-D3(BJ)": 68.9, "CCSD(T)": 76.2, "ωB97M-V in C-PCM": 82.1}, "energy_without_thermal_terms_by_ωB97M-V_kJ_per_mol": -18.5, "centre": "Si2", "centre's_charge": 1.95, "centre's_neighbours": [{"atoms": "Si2–O7", "group": "O(Si), which leaves", "length_ang": 1.621, "bond_order": 0.75, "charge": -1.0, "hydrogen_bonds_accepted": 0}, {"atoms": "Si2–F1", "group": "F", "length_ang": 1.645, "bond_order": 0.57, "charge": -0.61, "hydrogen_bonds_accepted": 0, "angle_from_the_leaving_atom": 98}, {"atoms": "Si2–O3", "group": "O(Si)", "length_ang": 1.653, "bond_order": 0.67, "charge": -0.99, "hydrogen_bonds_accepted": 1, "angle_from_the_leaving_atom": 118}, {"atoms": "Si2–O5", "group": "O(Si)", "length_ang": 1.634, "bond_order": 0.73, "charge": -1.0, "hydrogen_bonds_accepted": 1, "angle_from_the_leaving_atom": 122}, {"atoms": "Si2–F9", "group": "F", "length_ang": 2.136, "bond_order": 0.22, "charge": -0.58, "hydrogen_bonds_accepted": 1, "angle_from_the_leaving_atom": 83}], "other_changing_bonds": [{"atoms": "F9–H32", "length_ang": 1.276, "bond_order": 0.29}, {"atoms": "O13–H32", "length_ang": 1.098, "bond_order": 0.53}]}, {"point": "intermediate 1", "what": "an adduct", "molecules": "Si₄H₉O₃F₂⁻ + 2 H₃O⁺ + 2 H₂O", "free_energy_at_25_C_kJ_per_mol": {"ωB97M-V": 54.1, "PBE0-D3(BJ)": 63.4, "r²SCAN-D4": 53.9, "LC-ωPBE-D3(BJ)": 61.9, "CCSD(T)": 62.0, "ωB97M-V in C-PCM": 72.0}, "energy_without_thermal_terms_by_ωB97M-V_kJ_per_mol": -33.7, "centre": "Si2", "centre's_charge": 1.94, "centre's_neighbours": [{"atoms": "Si2–O7", "group": "O(Si), which leaves", "length_ang": 1.692, "bond_order": 0.63, "charge": -0.97, "hydrogen_bonds_accepted": 1}, {"atoms": "Si2–F1", "group": "F", "length_ang": 1.717, "bond_order": 0.48, "charge": -0.61, "hydrogen_bonds_accepted": 0, "angle_from_the_leaving_atom": 90}, {"atoms": "Si2–O3", "group": "O(Si)", "length_ang": 1.65, "bond_order": 0.71, "charge": -1.01, "hydrogen_bonds_accepted": 0, "angle_from_the_leaving_atom": 121}, {"atoms": "Si2–O5", "group": "O(Si)", "length_ang": 1.685, "bond_order": 0.65, "charge": -0.98, "hydrogen_bonds_accepted": 1, "angle_from_the_leaving_atom": 118}, {"atoms": "Si2–F9", "group": "F", "length_ang": 1.715, "bond_order": 0.48, "charge": -0.62, "hydrogen_bonds_accepted": 1, "angle_from_the_leaving_atom": 88}]}, {"point": "saddle 2", "what": "Between the two ends of its descents, H31 moves from O13 to O5.", "unstable_mode_per_cm": "479i", "that_mode_mostly_changes": ["O13–H31", "O5–H31"], "free_energy_at_25_C_kJ_per_mol": {"ωB97M-V": 52.4, "PBE0-D3(BJ)": 58.7, "r²SCAN-D4": 52.7, "LC-ωPBE-D3(BJ)": 56.6, "CCSD(T)": 60.7, "ωB97M-V in C-PCM": 71.2}, "energy_without_thermal_terms_by_ωB97M-V_kJ_per_mol": -26.6, "note": "By ωB97M-V, with the thermal terms, it lies under a neighbouring minimum, and so is no barrier from that side.", "centre": "Si2", "centre's_charge": 1.96, "centre's_neighbours": [{"atoms": "Si2–O7", "group": "O(Si), which leaves", "length_ang": 1.675, "bond_order": 0.65, "charge": -0.99, "hydrogen_bonds_accepted": 1}, {"atoms": "Si2–F1", "group": "F", "length_ang": 1.63, "bond_order": 0.61, "charge": -0.58, "hydrogen_bonds_accepted": 0, "angle_from_the_leaving_atom": 117}, {"atoms": "Si2–O3", "group": "O(Si)", "length_ang": 1.647, "bond_order": 0.69, "charge": -1.01, "hydrogen_bonds_accepted": 0, "angle_from_the_leaving_atom": 119}, {"atoms": "Si2–O5", "group": "OH(Si)", "length_ang": 1.82, "bond_order": 0.46, "charge": -0.9, "hydrogen_bonds_accepted": 0, "angle_from_the_leaving_atom": 91}, {"atoms": "Si2–F9", "group": "F", "length_ang": 1.699, "bond_order": 0.52, "charge": -0.61, "hydrogen_bonds_accepted": 0, "angle_from_the_leaving_atom": 92}], "other_changing_bonds": [{"atoms": "O5–H31", "length_ang": 1.181, "bond_order": 0.44}, {"atoms": "O13–H31", "length_ang": 1.24, "bond_order": 0.39}]}, {"point": "intermediate 2", "what": "an adduct", "molecules": "Si₄H₁₀O₃F₂ + H₃O⁺ + 3 H₂O", "free_energy_at_25_C_kJ_per_mol": {"ωB97M-V": 47.2, "PBE0-D3(BJ)": 56.1, "r²SCAN-D4": 51.4, "LC-ωPBE-D3(BJ)": 52.6, "CCSD(T)": 53.4, "ωB97M-V in C-PCM": 53.4}, "energy_without_thermal_terms_by_ωB97M-V_kJ_per_mol": -30.2, "note": "It's the same molecule as intermediate 3, but for its conformer and any protons away from the centre, with a like group named as the one that leaves. So no saddle need be crossed between them.", "centre": "Si2", "centre's_charge": 1.97, "centre's_neighbours": [{"atoms": "Si2–O7", "group": "O(Si), which leaves", "length_ang": 1.623, "bond_order": 0.73, "charge": -1.01, "hydrogen_bonds_accepted": 0}, {"atoms": "Si2–F1", "group": "F", "length_ang": 1.625, "bond_order": 0.61, "charge": -0.58, "hydrogen_bonds_accepted": 0, "angle_from_the_leaving_atom": 117}, {"atoms": "Si2–O3", "group": "O(Si)", "length_ang": 1.633, "bond_order": 0.7, "charge": -1.01, "hydrogen_bonds_accepted": 0, "angle_from_the_leaving_atom": 122}, {"atoms": "Si2–O5", "group": "OH(Si)", "length_ang": 1.939, "bond_order": 0.36, "charge": -0.83, "hydrogen_bonds_accepted": 0, "angle_from_the_leaving_atom": 90}, {"atoms": "Si2–F9", "group": "F", "length_ang": 1.69, "bond_order": 0.52, "charge": -0.59, "hydrogen_bonds_accepted": 1, "angle_from_the_leaving_atom": 94}]}, {"point": "intermediate 3", "what": "an adduct", "molecules": "Si₄H₁₀O₃F₂ + H₃O⁺ + 3 H₂O", "free_energy_at_25_C_kJ_per_mol": {"ωB97M-V": 49.6, "PBE0-D3(BJ)": 57.5, "r²SCAN-D4": 54.3, "LC-ωPBE-D3(BJ)": 54.8, "CCSD(T)": 53.9, "ωB97M-V in C-PCM": 56.0}, "energy_without_thermal_terms_by_ωB97M-V_kJ_per_mol": -30.1, "note": "It's the same molecule as intermediate 2, but for its conformer and any protons away from the centre, with a like group named as the one that leaves. So no saddle need be crossed between them.", "centre": "Si2", "centre's_charge": 1.97, "centre's_neighbours": [{"atoms": "Si2–O7", "group": "OH(Si), which leaves", "length_ang": 1.925, "bond_order": 0.37, "charge": -0.83, "hydrogen_bonds_accepted": 0}, {"atoms": "Si2–F1", "group": "F", "length_ang": 1.619, "bond_order": 0.62, "charge": -0.58, "hydrogen_bonds_accepted": 0, "angle_from_the_leaving_atom": 86}, {"atoms": "Si2–O3", "group": "O(Si)", "length_ang": 1.652, "bond_order": 0.68, "charge": -1.0, "hydrogen_bonds_accepted": 1, "angle_from_the_leaving_atom": 89}, {"atoms": "Si2–O5", "group": "O(Si)", "length_ang": 1.631, "bond_order": 0.71, "charge": -1.01, "hydrogen_bonds_accepted": 0, "angle_from_the_leaving_atom": 85}, {"atoms": "Si2–F9", "group": "F", "length_ang": 1.683, "bond_order": 0.53, "charge": -0.59, "hydrogen_bonds_accepted": 1, "angle_from_the_leaving_atom": 176}]}, {"point": "saddle 3", "what": "Between the two ends of its descents, Si2–O7 breaks.", "unstable_mode_per_cm": "151i", "that_mode_mostly_changes": ["Si2–O7"], "free_energy_at_25_C_kJ_per_mol": {"ωB97M-V": 46.1, "PBE0-D3(BJ)": 56.8, "r²SCAN-D4": 52.1, "LC-ωPBE-D3(BJ)": 54.5, "CCSD(T)": 51.4, "ωB97M-V in C-PCM": 50.3}, "energy_without_thermal_terms_by_ωB97M-V_kJ_per_mol": -26.1, "note": "By ωB97M-V, with the thermal terms, it lies under a neighbouring minimum, and so is no barrier from that side.", "centre": "Si2", "centre's_charge": 2.0, "centre's_neighbours": [{"atoms": "Si2–O7", "group": "OH(Si), which leaves", "length_ang": 2.279, "bond_order": 0.2, "charge": -0.86, "hydrogen_bonds_accepted": 0}, {"atoms": "Si2–F1", "group": "F", "length_ang": 1.649, "bond_order": 0.56, "charge": -0.58, "hydrogen_bonds_accepted": 1, "angle_from_the_leaving_atom": 176}, {"atoms": "Si2–O3", "group": "O(Si)", "length_ang": 1.611, "bond_order": 0.74, "charge": -1.01, "hydrogen_bonds_accepted": 0, "angle_from_the_leaving_atom": 81}, {"atoms": "Si2–O5", "group": "O(Si)", "length_ang": 1.605, "bond_order": 0.77, "charge": -1.01, "hydrogen_bonds_accepted": 0, "angle_from_the_leaving_atom": 84}, {"atoms": "Si2–F9", "group": "F", "length_ang": 1.606, "bond_order": 0.63, "charge": -0.56, "hydrogen_bonds_accepted": 0, "angle_from_the_leaving_atom": 80}]}, {"point": "the products' complex", "molecules": "Si₃H₆O₂F₂ + SiH₄O + H₃O⁺ + 3 H₂O", "free_energy_at_25_C_kJ_per_mol": {"ωB97M-V": 26.5, "PBE0-D3(BJ)": 33.3, "r²SCAN-D4": 31.3, "LC-ωPBE-D3(BJ)": 31.8, "CCSD(T)": 26.4, "ωB97M-V in C-PCM": 28.8}, "energy_without_thermal_terms_by_ωB97M-V_kJ_per_mol": -42.4, "centre": "Si2", "centre's_charge": 2.06, "centre's_neighbours": [{"atoms": "Si2–O7", "group": "OH(Si), which leaves", "length_ang": 3.325, "bond_order": 0, "charge": -0.87, "hydrogen_bonds_accepted": 1}, {"atoms": "Si2–F1", "group": "F", "length_ang": 1.601, "bond_order": 0.64, "charge": -0.57, "hydrogen_bonds_accepted": 0}, {"atoms": "Si2–O3", "group": "O(Si)", "length_ang": 1.585, "bond_order": 0.78, "charge": -1.01, "hydrogen_bonds_accepted": 0}, {"atoms": "Si2–O5", "group": "O(Si)", "length_ang": 1.589, "bond_order": 0.77, "charge": -1.01, "hydrogen_bonds_accepted": 0}, {"atoms": "Si2–F9", "group": "F", "length_ang": 1.595, "bond_order": 0.64, "charge": -0.57, "hydrogen_bonds_accepted": 0}], "imaginary_modes_counted_as_real_per_cm": ["11i"]}], "barrier": {"at_25_C_kJ_per_mol": {"ωB97M-V": 63.3, "PBE0-D3(BJ)": 71.8, "r²SCAN-D4": 65.7, "LC-ωPBE-D3(BJ)": 68.9, "CCSD(T)": 76.2, "ωB97M-V in C-PCM": 82.1}, "range_over_the_methods_kJ_per_mol": 18.8, "that_range_as_percent_of_ωB97M-V's_barrier": 30, "by_ωB97M-V_it_runs": "from the separate reactants to saddle 1", "its_parts_by_ωB97M-V_kJ_per_mol": {"energy_in_a_vacuum": 8.9, "the_continuum": -27.4, "zero_point_energy": 17.3, "thermal_enthalpy": -3.4, "minus_T_times_entropy": 67.9}, "the_same_rise_by_the_structures'_B3LYP-D4_kJ_per_mol": 72.9}, "rates": [{"celsius": 25, "barrier_by_ωB97M-V_kJ_per_mol": 63.3, "log10_of_the_rate_per_second_with_1_mol_per_L_of_etchant_with_its_parts_together": {"ωB97M-V": 1.7, "PBE0-D3(BJ)": 0.2, "r²SCAN-D4": 1.3, "LC-ωPBE-D3(BJ)": 0.7, "CCSD(T)": -0.5, "ωB97M-V in C-PCM": -1.6}}, {"celsius": 80, "barrier_by_ωB97M-V_kJ_per_mol": 75.3, "log10_of_the_rate_per_second_with_1_mol_per_L_of_etchant_with_its_parts_together": {"ωB97M-V": 1.7, "PBE0-D3(BJ)": 0.5, "r²SCAN-D4": 1.4, "LC-ωPBE-D3(BJ)": 0.9, "CCSD(T)": -0.2, "ωB97M-V in C-PCM": -1.0}}], "net_reaction": {"about": "That bond's reaction with the neutral reagent, between separate molecules in the continuum with no explicit water, each at 1 mol/L but for water, which is pure. Against eight measured equilibria, ωB97M-V's net reactions are 28 kJ/mol (109%) too favourable for the four in which HF replaces a borate's OH, and 6 (47%) off on average for the rest. Against the NBS tables (Wagman et al., J. Phys. Chem. Ref. Data 11, Suppl. 2, 1982), ωB97M-V in SMD hydrates a lone HF 14 kJ/mol (43%) too weakly, and a water 4 kJ/mol (16%) too strongly, which by itself makes the side with HF too high.", "smiles": "F + F[Si](O[SiH3])(O[SiH3])O[SiH3] >> F[Si](F)(O[SiH3])O[SiH3] + O[SiH3]", "free_energy_at_25_C_kJ_per_mol": {"ωB97M-V": -23.7, "PBE0-D3(BJ)": -21.8, "r²SCAN-D4": -26.6, "LC-ωPBE-D3(BJ)": -19.7, "CCSD(T)": -23.1, "ωB97M-V in C-PCM": -20.4}, "energy_without_thermal_terms_by_ωB97M-V_kJ_per_mol": -16.1}, "starts_in_the_search": 9854, "series": ["Si–OSiH₃, with F or OSiH₃ on the centre, in which what changes is the number of OSiH₃ groups on the centre", "Si(OSiH₃)₂R–OSiH₃, in which what changes is the group R on the centre", "Si(OSiH₃)₂F–OSiH₃ with each etchant"], "structures_ang": {"the separate cluster": ["F -1.086 2.367 -0.563", "Si -0.433 0.937 -0.238", "O 0.934 1.213 0.558", "Si 2.558 0.988 0.772", "O -1.490 0.125 0.658", "Si -1.911 -0.629 2.069", "O -0.168 0.209 -1.644", "Si -0.313 -1.086 -2.662", "H 3.202 2.317 0.859", "H 2.765 0.236 2.030", "H 3.104 0.226 -0.376", "H -2.403 -1.984 1.737", "H -2.980 0.158 2.723", "H -0.724 -0.715 2.952", "H 1.004 -1.755 -2.765", "H -0.735 -0.583 -3.988", "H -1.322 -2.026 -2.122"], "the reactants' complex": ["F -1.044 -2.839 2.300", "Si -0.440 -1.894 1.149", "O -0.902 -2.529 -0.245", "Si -0.871 -2.853 -1.864", "O -1.079 -0.421 1.385", "Si -2.373 0.525 0.923", "O 1.143 -1.857 1.376", "Si 2.721 -1.924 0.890", "F 1.012 -0.194 -1.257", "O -0.546 1.103 -2.497", "O 1.533 1.892 0.215", "O 0.928 1.271 2.588", "O -0.308 3.346 -0.936", "H -1.708 -4.054 -2.087", "H 0.519 -3.117 -2.296", "H -1.435 -1.704 -2.604", "H -1.956 1.933 1.086", "H -2.709 0.233 -0.488", "H -3.526 0.221 1.799", "H 3.260 -0.551 0.796", "H 2.814 -2.611 -0.417", "H 3.467 -2.686 1.917", "H 0.298 0.345 -1.828", "H -1.436 0.714 -2.473", "H 0.839 2.526 -0.166", "H -0.600 1.960 -2.004", "H 1.432 1.042 -0.303", "H 1.289 1.683 1.207", "H 0.587 2.009 3.119", "H 0.168 0.673 2.449", "H -0.018 4.169 -1.363", "H -1.057 3.592 -0.368"], "saddle 1": ["F -1.229 -0.141 -2.645", "Si -0.609 -0.717 -1.234", "O -1.490 0.239 -0.212", "Si -2.860 0.029 0.719", "O 0.929 -0.232 -1.497", "Si 2.430 -0.574 -0.862", "O -1.063 -2.263 -1.410", "Si -0.921 -3.736 -0.666", "F 0.233 -1.461 0.583", "O 0.961 2.574 -2.246", "O 1.291 2.197 1.914", "O -0.324 2.683 -0.074", "O 0.187 -0.108 2.532", "H -2.977 1.236 1.562", "H -4.036 -0.103 -0.170", "H -2.719 -1.186 1.550", "H 2.660 -2.033 -0.793", "H 3.392 0.030 -1.815", "H 2.611 0.057 0.462", "H -1.613 -4.700 -1.553", "H -1.586 -3.731 0.655", "H 0.499 -4.130 -0.534", "H 0.641 0.773 2.340", "H 0.473 2.910 -3.015", "H 0.210 2.730 -0.971", "H 0.992 1.603 -2.354", "H 2.218 2.079 1.641", "H 1.304 2.860 2.626", "H -0.839 1.829 -0.112", "H 0.337 2.570 0.686", "H 0.672 -0.541 3.256", "H 0.227 -0.743 1.637"], "intermediate 1": ["F -0.847 -2.451 1.023", "Si -0.472 -1.189 -0.079", "O -1.153 -2.047 -1.313", "Si -1.353 -1.832 -2.936", "O -1.392 -0.116 0.838", "Si -2.394 -0.444 2.140", "O 1.167 -1.358 0.305", "Si 1.906 -2.564 1.209", "F -0.043 0.092 -1.136", "O 2.616 0.683 -0.253", "O 1.607 2.655 1.057", "O -0.965 2.430 0.455", "O -1.071 2.474 -2.080", "H -2.162 -0.621 -3.218", "H -2.069 -3.026 -3.444", "H -0.043 -1.720 -3.623", "H -3.028 0.854 2.464", "H -3.433 -1.427 1.767", "H -1.617 -0.915 3.307", "H 3.355 -2.281 1.088", "H 1.607 -3.896 0.642", "H 1.506 -2.488 2.630", "H 2.036 -0.149 -0.060", "H 2.246 1.475 0.288", "H 1.990 3.509 0.788", "H 3.525 0.506 0.052", "H 1.772 2.586 2.014", "H -0.005 2.578 0.717", "H -1.021 2.566 -0.571", "H -1.147 1.442 0.606", "H -0.663 1.589 -2.160", "H -0.457 3.084 -2.519"], "saddle 2": ["F 1.190 -1.415 1.339", "Si 1.261 -0.788 -0.163", "O 1.381 -1.690 -1.536", "Si 2.560 -2.245 -2.553", "O -0.543 -1.021 -0.254", "Si -1.367 -1.351 -1.685", "O 1.070 0.871 -0.298", "Si 2.197 2.018 -0.771", "F 2.948 -0.643 -0.022", "O -3.269 1.215 0.700", "O -0.832 2.019 1.105", "O -0.403 0.744 3.327", "O -1.909 -0.930 1.743", "H 3.462 -3.180 -1.839", "H 3.345 -1.118 -3.108", "H 1.869 -2.959 -3.651", "H -2.789 -1.091 -1.357", "H -1.208 -2.762 -2.092", "H -0.920 -0.429 -2.748", "H 1.414 3.247 -1.028", "H 2.875 1.575 -2.008", "H 3.180 2.270 0.306", "H -3.566 1.074 -0.215", "H -3.955 1.760 1.120", "H -1.786 1.760 0.867", "H -1.380 -0.480 2.447", "H -0.643 1.618 2.021", "H 0.529 0.518 3.484", "H -0.196 1.555 0.473", "H -0.733 1.114 4.162", "H -1.183 -0.984 0.739", "H -2.600 -0.270 1.495"], "intermediate 2": ["F 1.447 -0.969 0.683", "Si 0.731 -0.365 -0.645", "O 0.785 -1.203 -2.046", "Si 1.617 -1.217 -3.478", "O -0.735 -1.556 -0.207", "Si -1.361 -2.769 -1.222", "O -0.246 0.915 -0.442", "Si -1.800 1.464 -0.453", "F 2.088 0.583 -0.988", "O -1.615 -1.297 2.218", "O 0.420 0.379 3.066", "O 0.257 2.685 2.126", "O 2.030 3.004 0.352", "H 0.988 -2.259 -4.319", "H 1.511 0.104 -4.139", "H 3.040 -1.549 -3.235", "H -2.463 -3.357 -0.428", "H -1.881 -2.153 -2.456", "H -0.327 -3.783 -1.499", "H -2.466 1.142 0.830", "H -1.756 2.930 -0.642", "H -2.546 0.834 -1.568", "H -1.094 -1.499 0.743", "H -1.674 -2.123 2.726", "H -2.510 -0.917 2.231", "H 2.125 2.174 -0.161", "H 0.319 1.704 2.529", "H -0.366 -0.170 2.830", "H 1.160 -0.061 2.614", "H 0.401 3.324 2.846", "H 1.010 2.818 1.415", "H 2.909 3.187 0.719"], "intermediate 3": ["F 1.270 -0.002 1.202", "Si 0.417 0.831 0.107", "O -0.231 -0.070 -1.116", "Si -1.770 -0.240 -1.750", "O -0.034 2.381 0.348", "Si 0.436 3.910 -0.089", "O -1.115 0.405 1.193", "Si -2.104 1.523 2.015", "F 1.813 1.217 -0.749", "O -1.215 -2.120 1.686", "O 1.494 -2.123 -1.640", "O 0.969 -3.384 0.473", "O 3.664 -0.816 -1.351", "H -2.485 1.050 -1.636", "H -1.596 -0.625 -3.166", "H -2.497 -1.299 -1.017", "H 0.439 4.032 -1.565", "H -0.555 4.836 0.499", "H 1.786 4.198 0.448", "H -2.820 2.351 1.029", "H -3.047 0.668 2.768", "H -1.287 2.334 2.937", "H -1.196 -0.585 1.435", "H -1.211 -2.317 2.638", "H -2.045 -2.499 1.349", "H 0.727 -4.311 0.322", "H 2.427 -1.687 -1.557", "H 0.854 -1.364 -1.603", "H 4.184 -0.695 -2.161", "H 0.182 -2.967 0.900", "H 1.300 -2.685 -0.776", "H 3.248 0.051 -1.174"], "saddle 3": ["F -0.394 2.519 -0.120", "Si 0.371 1.093 0.194", "O 1.900 1.588 0.293", "Si 2.909 2.896 0.138", "O -0.142 0.260 -1.078", "Si 0.077 -1.077 -2.029", "O 1.360 -0.879 0.766", "Si 3.008 -1.073 0.964", "F -0.368 0.809 1.592", "O -2.621 -1.065 1.247", "O -3.229 -0.435 -1.080", "O -2.861 2.052 -1.444", "O -0.435 -2.713 1.471", "H 2.564 3.907 1.163", "H 2.762 3.474 -1.218", "H 4.287 2.401 0.343", "H -0.453 -2.281 -1.355", "H 1.516 -1.250 -2.330", "H -0.671 -0.830 -3.281", "H 3.689 -0.708 -0.295", "H 3.246 -2.502 1.279", "H 3.503 -0.230 2.075", "H -2.040 2.342 -1.003", "H -2.965 -0.711 -0.082", "H 0.739 -1.594 1.080", "H -1.872 -1.711 1.289", "H -3.096 0.587 -1.209", "H -4.171 -0.636 -1.217", "H -2.280 -0.269 1.688", "H -3.567 2.600 -1.063", "H -0.351 -3.095 2.360", "H -0.417 -3.470 0.862"], "the products' complex": ["F 3.016 0.755 1.559", "Si 1.780 0.348 0.627", "O 2.286 -0.625 -0.517", "Si 2.914 -1.403 -1.828", "O 1.085 1.671 0.086", "Si 0.524 3.227 0.137", "O -1.010 -0.319 -1.055", "Si -0.753 0.414 -2.521", "F 0.819 -0.467 1.605", "O -0.603 -2.844 -0.284", "O -2.085 -2.111 1.954", "O -0.809 1.800 2.695", "O -2.218 0.300 1.137", "H 1.847 -2.225 -2.438", "H 4.024 -2.265 -1.363", "H 3.413 -0.402 -2.796", "H 1.013 3.898 -1.089", "H -0.952 3.215 0.144", "H 1.060 3.913 1.333", "H -1.556 -0.245 -3.580", "H 0.677 0.365 -2.902", "H -1.182 1.818 -2.349", "H -0.820 -1.282 -0.892", "H -0.922 -3.562 -0.854", "H -2.932 -2.582 1.989", "H 0.324 -3.063 -0.093", "H -1.589 -2.508 1.199", "H -2.227 -0.653 1.538", "H -1.337 2.470 3.157", "H -0.391 1.278 3.398", "H -1.661 0.898 1.751", "H -1.734 0.188 0.251"]}, "run_times": ["search by a learned potential (OrbMol-v2) plus a model of solvation (32 atoms): 1,063 s on 32 vCPUs (AMD EPYC).", "convergence of saddles, with the descents to their ends, by B3LYP-D4 in C-PCM water, in PySCF, 4 runs (32 atoms): 465 to 1,686 s each on 16 vCPUs (AMD EPYC).", "relaxation of the lowest candidates by B3LYP-D4 in C-PCM water, in PySCF, 5 runs (32 atoms): 446 to 857 s each on 16 vCPUs (AMD EPYC, Intel Xeon).", "vibrations by B3LYP-D4 in C-PCM water, in PySCF, 8 runs (32 atoms): 916 to 1,224 s each on 32 vCPUs (AMD EPYC, Intel Xeon).", "def2-TZVPD single points in PySCF, in four functionals in SMD water, and in ωB97M-V also in C-PCM and a vacuum, 10 runs (32 atoms): 734 to 976 s each on 8 vCPUs (AMD EPYC, Intel Xeon).", "search by a learned potential (OrbMol-v2) plus a model of solvation, 4 runs (13 to 17 atoms): 125 to 392 s each on 16 vCPUs (AMD EPYC, Intel Xeon).", "relaxation of the lowest candidates by B3LYP-D4 in C-PCM water, in PySCF (17 atoms): 213 s on 8 vCPUs (AMD EPYC).", "vibrations by B3LYP-D4 in C-PCM water, in PySCF, 2 runs (13 to 17 atoms): 110 to 227 s each on 16 vCPUs (AMD EPYC, Intel Xeon).", "relaxation of the lowest candidates by B3LYP-D4 in C-PCM water, in PySCF, 8 runs (2 to 15 atoms): 12 to 272 s each on 4 vCPUs (AMD EPYC, Intel Xeon).", "vibrations by B3LYP-D4 in C-PCM water, in PySCF, 3 runs (2 to 15 atoms): 7 to 311 s each on 4 vCPUs (AMD EPYC).", "search by a learned potential (OrbMol-v2) plus a model of solvation, 2 runs (2 to 6 atoms): 11 to 18 s each on 4 vCPUs (AMD EPYC).", "def2-TZVPD single points in PySCF, in four functionals in SMD water, and in ωB97M-V also in C-PCM and a vacuum, 5 runs (2 to 17 atoms): 11 to 256 s each on 4 vCPUs (AMD EPYC)."]}